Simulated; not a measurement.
{"formula": "Cd3Sc2Ge3O12", "space_group": "Ia-3d", "property": "electric field gradients and quadrupole couplings", "method": {"name": "r²SCAN", "program": "dft", "known_error": "In our tests on 74 crystals, 83 quadrupole couplings of various elements lay typically 10% from the measured ones, and within 25% four times in five, though small ones can be far off."}, "notes": ["The gradients are for atoms at rest. Vzz is the tensor's principal value of largest size. A coupling is the size of eQVzz/h, for the isotope's tabulated quadrupole moment Q (Stone, IAEA, INDC(NDS)-0833, 2021).", "The remaining notes are on the crystal's structure and ground state.", "The gap in r²SCAN is typically 20 to 30% too narrow, by our tests."], "structure": {"cell": {"a": 12.473}, "sites": [["Cd", "24c", 0.125, 0, 0.25], ["Sc", "16a", 0, 0, 0], ["Ge", "24d", 0.375, 0, 0.25], ["O", "96h", 0.034, 0.0526, 0.6557]], "relaxed_in": "r²SCAN", "starting_structure": "a measured one from the Crystallography Open Database"}, "values": {"sites": {"Cd": {"Vzz_1e21_V_per_m2": -6.2, "asymmetry": 0.09}, "Sc": {"Vzz_1e21_V_per_m2": 0.59, "asymmetry": 0.0, "Vzz_axis": "along ⟨111⟩", "isotope": "45Sc", "quadrupole_coupling_size_MHz": 3.14, "highest_NQR_line_MHz": 0.673}, "Ge": {"Vzz_1e21_V_per_m2": -4.59, "asymmetry": 0.0, "isotope": "73Ge", "quadrupole_coupling_size_MHz": 21.8, "highest_NQR_line_MHz": 3.63}, "O": {"Vzz_1e21_V_per_m2": 8.44, "asymmetry": 0.14, "isotope": "17O", "quadrupole_coupling_size_MHz": 5.22, "highest_NQR_line_MHz": 1.56}}}, "ground_state": {"method": "r²SCAN", "program": "dft", "energy_above_hull_meV_per_atom": 0, "magnetic_order": "none"}, "notes_on_the_results": {"notes": ["Among the atoms of Sc, Vzz lies along 4 different directions."]}, "run_times": {"this_property": ["r²SCAN single point with electric field gradients (80 atoms, 4×4×4 k-mesh): 44 s on 16 vCPUs (Intel Xeon)."]}}